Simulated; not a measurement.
{"property": "core-level binding energies and their shifts (XPS)", "surface": "bare Pt(111)", "species": "Hacac (acetylacetone (enol)), adsorbed whole. 2 of its C are each bonded to 1 Pt of the surface; 1 of its O is bonded to 1 Pt of the surface.", "structure_from": "r²SCAN+rVV10 in our DFT code relaxed it, after a search with a learned potential. It's the lowest structure found in which the adsorbate stays whole, and its reactions, which may lead lower, weren't searched for. In that functional it lies at -1.53 eV from the clean slab and the free adsorbate.", "series": ["Core levels after adsorption of Hacac on the close-packed faces of bare metals, changing the metal"], "slab": "The slab was cut from the bulk crystal, with 4 atomic layers. The lowest 2 are held at the bulk's places. Here its cell has 64 Pt, 5 C, 2 O and 8 H in all, on 1.07 nm², which makes 0.94 of the added species per nm².", "definition": "A binding energy is the energy that takes one electron out of that atom's core shell, with the other electrons relaxed and the nuclei held, as in the main line of an X-ray photoelectron spectrum (XPS). It counts from the Fermi level. For a shift from a gas, the clean face's work function is added. A shift is this line less the other, so that a positive one is a higher binding energy. Its initial-state part is the change in the depth of the shell's Kohn–Sham level without a hole, and its final-state part is the rest, which is negative where the hole is better screened. Satellites, multiplets and vibrations are left out.", "method": "Plane-wave PAW DFT in VASP 6.6.1, in r²SCAN, RPBE and PBEsol, all on that one structure, with a cutoff of 450 eV, real-space projectors, Gaussian smearing of 0.15 eV, a Γ-centred 3×3 mesh, and the Coulomb kernel cut off across the vacuum. The PAW files are Pt, C, O and H. Each energy is the difference of two self-consistent total energies, with and without the hole (ΔSCF). The hole is spherical and has no spin, and the rest of the core is frozen. The runs have no spin. The electron goes to the Fermi level. Our own classical correction, for a charge and its mirror image with the calculated dipole, takes out the repulsion of the hole's periodic images. Charges are Bader's, from critic2, and count the hole's own. They're only a rough guide to a shift, since a hole makes its atom's basin swell, and the border between two atoms of one element moves easily. So a species' gain of Bader electrons overstates what the hole draws from the slab, most of all where its atom is bonded to the surface. A bond here is a distance within about 0.4 Å of the sum of two covalent radii.", "scale": "The calculation gives only differences, so each functional is made to match one measured line of each element, which no shift depends on: O 1s at 539.9 eV in H2O gas (as given by Ozaki et al., 2016); C 1s at 290.84 eV in CH4 gas (as given by Wang and Chong, 2025); Pt 4f7/2 at 71.07 eV from the Fermi level in platinum (as given by NIST Technical Note 1289).", "known_errors": "Our lab check was on faces of metals, clean and with atoms or small molecules. r²SCAN missed 19 measured shifts of the substrate's own top atoms by 0.07 eV on average, or 20% of their mean size (RPBE by 0.06 eV and PBEsol by 0.06 eV), and by 0.1 at most, and had the right sign in 15 of the 15 of 0.2 eV or more. It missed 34 binding energies by 0.20 eV on average, or 0.05% (RPBE by 0.26 eV and PBEsol by 0.27 eV), and by 0.7 at most. In a change of those from one species or surface to another it missed by 0.29 eV, or 23% of the changes' mean size. That met our own marks. It had no case like this one, with such a species on this sort of substrate, so these values' errors may be larger. On the molecules by which we chose the PAW files, r²SCAN's shifts differed on average from those of all-electron PySCF, whose whole core relaxes, by 0.03 eV for O (2%; 8 molecules; 0.05 eV in the final-state part alone), 0.05 eV for C (1%; 10 molecules; 0.03 eV in the final-state part alone) and 0.03 eV for Pt (2%; 3 molecules; 0.05 eV in the final-state part alone). In tests on Al, Cu or Ru, a line moved by 0.02 eV on average and 0.07 at most with the holes twice as far apart, at the same coverage (6 holes, in PBEsol); by 0.01 eV on average and 0.02 at most with a finer k-mesh (6 holes, in PBEsol); by 0.04 eV on average and 0.14 at most with a cutoff of 600 eV and exact projectors (6 holes, in r²SCAN). At the top of a tall species the holes' distance moved one by 0.11 eV. No thicker slab of a metal was tested. No shift of a surface species from a free molecule was checked against measurements, and such a one also has the error of the face's vacuum level. The lines are for this coverage, and include the field of the species in the other cells. In three PBEsol tests outside metals, a quarter of the coverage moved a line by 0.14 to 0.37 eV, or 14 to 27% of the species' change to the vacuum level. A line also depends on its structure: bonds 0.02 Å shorter moved one molecule's Hf 4f by 0.22 eV.", "substrate": {"about": "Its own lines are of a hole in a supercell of 64 atoms of the bulk crystal, at the slab's calculated lattice. The scales' crystals have lattices of their own, so even a pure metal's line can differ a little from the one that sets its scale.", "binding_energy_eV": {"Pt 4f7/2": {"r²SCAN": 71.06, "RPBE": 71.06, "PBEsol": 71.06}}, "clean_face's_work_function_eV": {"r²SCAN": 5.79, "RPBE": 5.53, "PBEsol": 5.84}, "work_function_with_the_species_in_r²SCAN_eV": 4.7}, "lines": [{"line": "O 1s", "atom": "O1", "which_is": "O in Hacac, bonded to C, and to Pt of the surface", "atoms_like_it_with_itself": 1, "bond_lengths_ang": {"C": [1.37], "surface Pt": [2.09]}, "hydrogen_bonds": ["accepted from O, 1.55 Å from the H"], "height_over_the_clean_face's_outermost_heavy_atom_ang": 2.0, "binding_energy_eV": {"r²SCAN": 530.22, "RPBE": 530.27, "PBEsol": 530.42}, "shifts": [{"from": "free Hacac's O bonded to C", "eV": {"RPBE": -1.32, "PBEsol": -1.07}, "initial-state_part_in_r²SCAN_eV": 2.0, "final-state_part_in_r²SCAN_eV": -3.2}], "in_r²SCAN": {"bader_charge_without_and_with_the_hole_e": [-1.05, -0.7], "species'_gain_of_bader_electrons_with_the_hole": 0.73, "correction_for_the_hole's_images_already_included_eV": -0.01}}, {"line": "C 1s", "atom": "C2", "which_is": "C in Hacac, bonded to O and 2 C, and to Pt of the surface", "atoms_like_it_with_itself": 1, "bond_lengths_ang": {"O": [1.37], "C": [1.5, 1.51], "surface Pt": [2.13]}, "height_over_the_clean_face's_outermost_heavy_atom_ang": 2.1, "binding_energy_eV": {"r²SCAN": 285.31, "RPBE": 285.32, "PBEsol": 285.45}, "shifts": [{"from": "free Hacac's C bonded to O and 2 C (the one at 292.87 eV in r²SCAN, 1.25, 1.43 and 1.50 Å from its heavy neighbours)", "eV": {"r²SCAN": -1.77, "RPBE": -1.78, "PBEsol": -1.56}, "initial-state_part_in_r²SCAN_eV": 1.47, "final-state_part_in_r²SCAN_eV": -3.24}], "in_r²SCAN": {"bader_charge_without_and_with_the_hole_e": [0.57, -0.45], "species'_gain_of_bader_electrons_with_the_hole": 0.94, "correction_for_the_hole's_images_already_included_eV": -0.01}}, {"line": "C 1s", "atom": "C3", "which_is": "C in Hacac, bonded to H and 2 C, and to Pt of the surface", "atoms_like_it_with_itself": 1, "bond_lengths_ang": {"H": [1.09], "C": [1.43, 1.5], "surface Pt": [2.16]}, "height_over_the_clean_face's_outermost_heavy_atom_ang": 2.1, "binding_energy_eV": {"r²SCAN": 284.07, "RPBE": 284.11, "PBEsol": 284.17}, "shifts": [{"from": "free Hacac's C bonded to H and 2 C", "eV": {"r²SCAN": -0.28, "RPBE": -0.41, "PBEsol": -0.24}, "initial-state_part_in_r²SCAN_eV": 2.6, "final-state_part_in_r²SCAN_eV": -2.88}], "in_r²SCAN": {"bader_charge_without_and_with_the_hole_e": [0.01, -1.11], "species'_gain_of_bader_electrons_with_the_hole": 0.81, "correction_for_the_hole's_images_already_included_eV": -0.01}}, {"line": "O 1s", "atom": "O4", "which_is": "O in Hacac, bonded to H and C", "atoms_like_it_with_itself": 1, "bond_lengths_ang": {"H": [1.02], "C": [1.31]}, "hydrogen_bonds": ["donated to O, 1.55 Å from the H"], "height_over_the_clean_face's_outermost_heavy_atom_ang": 2.9, "binding_energy_eV": {"r²SCAN": 532.21, "RPBE": 532.17, "PBEsol": 532.19}, "shifts": [{"from": "free Hacac's O bonded to H and C", "eV": {"r²SCAN": -0.69, "RPBE": -0.87, "PBEsol": -0.69}, "initial-state_part_in_r²SCAN_eV": 1.91, "final-state_part_in_r²SCAN_eV": -2.6}], "in_r²SCAN": {"bader_charge_without_and_with_the_hole_e": [-1.22, -0.78], "species'_gain_of_bader_electrons_with_the_hole": 0.71, "correction_for_the_hole's_images_already_included_eV": -0.02}}, {"line": "C 1s", "atom": "C5", "which_is": "C in Hacac, bonded to O and 2 C", "atoms_like_it_with_itself": 1, "bond_lengths_ang": {"O": [1.31], "C": [1.43, 1.49]}, "height_over_the_clean_face's_outermost_heavy_atom_ang": 2.7, "binding_energy_eV": {"r²SCAN": 285.74, "RPBE": 285.64, "PBEsol": 285.79}, "shifts": [{"from": "free Hacac's C bonded to O and 2 C (the one at 292.87 eV in r²SCAN, 1.31, 1.38 and 1.49 Å from its heavy neighbours)", "eV": {"r²SCAN": -1.34, "RPBE": -1.47, "PBEsol": -1.24}, "initial-state_part_in_r²SCAN_eV": 2.13, "final-state_part_in_r²SCAN_eV": -3.47}], "in_r²SCAN": {"bader_charge_without_and_with_the_hole_e": [0.6, -0.48], "species'_gain_of_bader_electrons_with_the_hole": 0.93, "correction_for_the_hole's_images_already_included_eV": 0.0}}, {"line": "C 1s", "atom": "C6", "which_is": "C in Hacac, bonded to 3 H and C", "atoms_like_it_with_itself": 1, "bond_lengths_ang": {"H": [1.09, 1.09, 1.1], "C": [1.51]}, "height_over_the_clean_face's_outermost_heavy_atom_ang": 3.1, "binding_energy_eV": {"r²SCAN": 284.05, "RPBE": 284.12, "PBEsol": 284.03}, "shifts": [{"from": "free Hacac's C bonded to 3 H and C (the one at 290.88 eV in r²SCAN, 1.50 Å from its heavy neighbour)", "eV": {"r²SCAN": -1.04, "RPBE": -1.15, "PBEsol": -1.02}, "initial-state_part_in_r²SCAN_eV": 1.15, "final-state_part_in_r²SCAN_eV": -2.19}], "in_r²SCAN": {"bader_charge_without_and_with_the_hole_e": [0.02, -1.1], "species'_gain_of_bader_electrons_with_the_hole": 0.59, "correction_for_the_hole's_images_already_included_eV": -0.07}}, {"line": "C 1s", "atom": "C7", "which_is": "C in Hacac, bonded to 3 H and C", "atoms_like_it_with_itself": 1, "bond_lengths_ang": {"H": [1.09, 1.09, 1.1], "C": [1.49]}, "height_over_the_clean_face's_outermost_heavy_atom_ang": 3.2, "binding_energy_eV": {"r²SCAN": 284.52, "RPBE": 284.54, "PBEsol": 284.43}, "shifts": [{"from": "free Hacac's C bonded to 3 H and C (the one at 291.21 eV in r²SCAN, 1.49 Å from its heavy neighbour)", "eV": {"r²SCAN": -0.9, "RPBE": -1.05, "PBEsol": -0.93}, "initial-state_part_in_r²SCAN_eV": 1.26, "final-state_part_in_r²SCAN_eV": -2.16}], "in_r²SCAN": {"bader_charge_without_and_with_the_hole_e": [-0.01, -1.15], "species'_gain_of_bader_electrons_with_the_hole": 0.56, "correction_for_the_hole's_images_already_included_eV": -0.07}}, {"line": "Pt 4f7/2", "atom": "Pt8", "which_is": "surface Pt bonded to 9 Pt, and to C of the species", "atoms_like_it_with_itself": 2, "bond_lengths_ang": {"Pt": "2.78 to 2.88", "species C": [2.13]}, "height_over_the_clean_face's_outermost_heavy_atom_ang": 0.1, "binding_energy_eV": {"r²SCAN": 71.34, "RPBE": 71.28, "PBEsol": 71.26}, "shifts": [{"from": "the substrate's own line", "eV": {"r²SCAN": 0.28, "RPBE": 0.22, "PBEsol": 0.19}, "initial-state_part_in_r²SCAN_eV": -0.15, "final-state_part_in_r²SCAN_eV": 0.43}], "in_r²SCAN": {"bader_charge_without_and_with_the_hole_e": [0.03, 0.07], "range_of_the_like_atoms'_initial-state_shifts_from_this_one_eV": [0.0, 0.22], "correction_for_the_hole's_images_already_included_eV": 0.0}}, {"line": "Pt 4f7/2", "atom": "Pt9", "which_is": "surface Pt bonded to 9 Pt, and to O of the species", "atoms_like_it_with_itself": 1, "bond_lengths_ang": {"Pt": "2.72 to 2.97", "species O": [2.09]}, "height_over_the_clean_face's_outermost_heavy_atom_ang": 0.0, "binding_energy_eV": {"r²SCAN": 71.29, "RPBE": 71.23, "PBEsol": 71.23}, "shifts": [{"from": "the substrate's own line", "eV": {"r²SCAN": 0.23, "RPBE": 0.17, "PBEsol": 0.17}, "initial-state_part_in_r²SCAN_eV": 0.14, "final-state_part_in_r²SCAN_eV": 0.09}], "in_r²SCAN": {"bader_charge_without_and_with_the_hole_e": [0.18, 0.19], "correction_for_the_hole's_images_already_included_eV": 0.0}}], "agreement_of_the_functionals": {"shifts_whose_sign_they_agree_on": 9, "shifts_whose_sign_they_disagree_on": 0, "their_mean_span": "0.17 eV, or 19% of the shifts' mean size"}, "clean_face's_top_atoms'_binding_energies_in_r²SCAN_eV": ["Pt bonded to 9 Pt, 0.0 Å deep: 70.72", "Pt bonded to 12 Pt, 2.3 Å deep: 71.01"], "structure": {"about": "In Å, with z along the outward normal. The atoms with lines are numbered, and the rest of the species and the slab's nearest atoms follow.", "cell_ang": [[11.102, 0.0, 0.0], [-5.551, 9.615, 0.0], [0.0, 0.0, 22.0]], "atoms": ["O1 0.00 0.00 0.00", "C2 -0.25 1.35 0.03", "C3 1.01 2.16 0.10", "O4 2.32 0.31 0.87", "C5 2.22 1.59 0.61", "C6 -1.33 1.71 1.03", "C7 3.34 2.42 1.11", "Pt8 -0.96 1.91 -1.90", "Pt9 0.36 -0.54 -1.99", "H -0.98 1.45 2.04", "H -2.24 1.14 0.82", "H -1.56 2.78 1.00", "H 0.88 3.21 0.32", "H 4.30 1.98 0.81", "H 3.28 3.44 0.75", "H 3.31 2.41 2.21", "H 1.44 -0.10 0.57", "Pt 1.85 2.03 -1.88", "Pt 0.40 -2.00 -4.28", "Pt 0.39 4.40 -2.07", "Pt -1.00 -2.90 -2.04", "Pt 1.81 -2.89 -2.03", "Pt -3.74 1.95 -2.03", "Pt -2.42 -0.48 -2.07", "Pt -2.37 4.34 -2.02", "Pt 1.77 0.38 -4.26", "Pt -1.00 0.37 -4.31", "Pt 3.20 -0.47 -2.06", "Pt 0.40 2.75 -4.28", "Pt -2.34 2.75 -4.28", "Pt -6.49 1.95 -2.05", "Pt -2.34 -5.23 -2.04"]}, "run_times": ["the ground state of a slab in VASP, in PBEsol and then RPBE and then r²SCAN (79 atoms): 1,796 s on 16 vCPUs (Intel Xeon).", "a core hole of a slab in VASP, in PBEsol and then RPBE and then r²SCAN, 9 runs (79 atoms): 1,337 to 3,140 s each on 16 vCPUs (AMD EPYC, Intel Xeon)."]}